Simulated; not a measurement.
{"material": "amorphous SiO₂/largely crystalline HfO₂ with an oxide layer of 50% Lu and 50% P", "family": "dipole layers between amorphous silica and largely crystalline hafnia", "design": {"dopant": "P", "codopant": "Lu", "share": 50}, "added_cations_1e14_per_cm2": {"Lu": 3.63, "P": 3.63}, "method": "Learned potentials made this structure. NEP89 quenched the two films, and PET-MAD relaxed them, and then, with every mass set to 25 u, melted the middle of the stack at 5000 K, held it at 3200 K for 4.5 ps, cooled it to 1400 K in 9 ps and then to 100 K, and relaxed it. r²SCAN at 500 eV (PAW, Γ point, dipole correction) then relaxed it for up to 12 steps, towards 0.12 eV/Å. Atoms tagged 0 stayed where the potentials put them, and those tagged 2 moved as one body. The undoped stacks' and crystalline oxides' values were calculated beforehand in the DFT code, with the same PAW files. A threshold shift is the vacuum step of a blank, which is the same stack with a layer of HfO₂, less this stack's. In trials with P alone, no chain of bonds joined the silica to the hafnia in 3 of 16 cells. The shift of such a cell is that of two separate faces with the oxide between them, and not of a bonded gate stack.", "check_against_measurements": "This method missed its check: for six elements, differences between mean shifts were 0.32 V off, where 0.25 was allowed and predicting no change gives 0.44. That supports a large change's direction, and not its size. The other quantities are unchecked. No measured shift was compared for Lu. No measured shift was compared for P.", "limits": "There is no silicon channel, gate metal or fixed charge, and the layer was put at the interface by hand. The potentials have no explicit long-range electrostatics. PET-MAD's energies favour large dipoles more than r²SCAN's do, so it probably exaggerates differences between layers. The slab's free faces can set its gap. The melt's height is fixed by an assumed volume for each oxide, which the added thickness mostly repeats.", "note": "This is one small glass. Its step scatters from glass to glass by 0.6 to 1.2 V, depending on the layer, so only the mean of many is a prediction. A state's shares are as the DFT code divides it among the atoms, and another division would give other shares.", "zero_of_the_shifts": "The blank only adds HfO₂ to HfO₂, which should shift nothing, yet its vacuum step lies 0.26 ± 0.05 V from that of the stack with no layer, for an unknown cause. So the zero of these shifts is unsure by about that much, and those from the blank were mostly more negative than the measured ones.", "threshold_shift_of_all_cells_V": {"mean": -0.295, "standard_error": 0.094, "cells": 126, "mean_from_the_stack_with_no_layer": -0.034}, "r2SCAN": {"vacuum_step_hafnia_less_silica_eV": -1.83, "slab_gap_eV": 4.097, "highest_filled_state_shares": {"O": 0.9, "Si": 0.03, "Hf": 0.0, "Lu": 0.07, "P": 0.0}, "lowest_empty_state_shares": {"O": 0.4, "Si": 0.0, "Hf": 0.6, "Lu": 0.0, "P": 0.0}, "threshold_shift_V": 0.854, "largest_force_left_eV_per_angstrom": 0.095, "dopants": {"Lu": {"effective_coordination_number": 4.59, "oxygen_bond_angstrom": 2.153, "share_of_its_oxygens_on_Si": 0.47, "share_of_its_oxygens_on_Hf": 0.18}, "P": {"effective_coordination_number": 3.95, "oxygen_bond_angstrom": 1.537, "share_of_its_oxygens_on_Si": 0.0, "share_of_its_oxygens_on_Hf": 0.56}}, "Si_O_Si_bridges": 44, "oxygens_on_one_Si": 8, "O_O_bonds": 0}, "structure_from_the_learned_potentials": {"cell_angstrom": [10.5, 10.5, 30.0], "elements": "O O O O O O Si O Si Si Si O O O O O Si Si Si O O O O O O Si Si Si O O O Si O O O O Si O O O O Si O O O O Si Si O O Si Si O O Si O O O O O Si Si Si Si O O O Si O O O Si O O Hf O O Hf O Hf O O O Hf O Hf O O O O Hf O Hf Hf Hf Hf O O O O O O Hf O O O Hf O Hf O O O O Hf O O Hf Hf O O O Hf O O Hf O Hf O O O Hf Hf O O O Hf Hf O O O O Hf O O O Lu O O P O O O O O O O O Lu O O O O P O Lu P P Lu", "tags": "101110011011010001010010011000100001011110010000100011110011111001010101211122122221221112212111211211222111121122221212211221122111221221112221111111111111111111111111", "positions_angstrom": [[7.837, 2.454, 10.166], [5.072, 6.774, 6.61], [5.972, 5.739, 9.755], [7.834, 4.44, 11.743], [0.47, 8.147, 12.074], [7.881, 7.636, 6.272], [1.552, 8.604, 6.615], [6.459, 8.174, 10.937], [4.381, 5.48, 9.862], [4.148, 9.952, 6.448], [6.988, 9.685, 11.232], [3.923, 6.619, 10.994], [2.979, 3.093, 6.517], [3.166, 2.886, 12.658], [3.766, 5.393, 8.34], [9.77, 1.144, 8.704], [4.413, 2.364, 6.748], [4.615, 6.703, 15.46], [8.202, 1.289, 9.108], [4.082, 4.047, 10.515], [1.189, 4.68, 8.099], [5.832, 3.13, 6.44], [2.764, 9.171, 11.471], [2.469, 7.542, 7.48], [9.342, 5.638, 5.551], [0.82, 6.614, 11.74], [3.946, 10.303, 11.736], [9.357, 4.074, 5.998], [6.7, 7.83, 8.464], [0.802, 9.751, 7.478], [1.078, 6.499, 10.118], [0.252, 5.694, 8.96], [4.373, 0.968, 5.9], [9.897, 6.681, 7.959], [2.63, 5.498, 6.016], [8.347, 6.632, 10.319], [3.447, 0.871, 8.902], [8.271, 2.052, 12.806], [0.629, 9.834, 10.036], [5.842, 2.801, 12.032], [10.036, 5.736, 12.166], [7.42, 2.819, 6.72], [1.883, 1.278, 8.718], [4.573, 5.01, 12.918], [0.444, 3.66, 5.91], [4.423, 2.023, 8.337], [1.805, 4.212, 6.642], [0.62, 0.262, 8.718], [5.538, 10.226, 11.794], [3.784, 10.035, 8.04], [9.432, 7.019, 6.419], [6.34, 7.835, 6.886], [3.47, 0.157, 13.27], [9.809, 4.661, 9.809], [6.874, 7.075, 9.865], [2.06, 6.117, 12.661], [8.34, 2.939, 5.312], [7.462, 1.465, 7.654], [4.0, 7.28, 13.958], [3.664, 0.822, 10.503], [4.438, 3.608, 12.046], [8.955, 5.31, 11.027], [3.668, 6.309, 12.594], [3.541, 6.37, 7.065], [8.438, 3.956, 7.396], [7.543, 10.451, 9.861], [2.795, 9.296, 5.742], [7.447, 2.861, 11.714], [5.598, 9.187, 6.322], [0.64, 0.2, 12.52], [0.24, 7.899, 5.876], [1.131, 9.504, 11.524], [7.838, 3.111, 22.67], [0.817, 2.889, 19.558], [2.619, 6.536, 20.553], [4.036, 6.545, 19.032], [7.837, 10.112, 22.67], [3.999, 1.357, 23.167], [9.268, 6.675, 18.931], [1.334, 6.606, 24.262], [7.881, 1.359, 24.627], [10.366, 6.608, 22.868], [10.365, 3.108, 22.87], [5.275, 4.871, 19.32], [2.628, 4.857, 24.638], [1.334, 3.106, 24.262], [3.75, 8.282, 21.047], [5.92, 0.699, 17.271], [0.162, 1.667, 14.899], [7.881, 4.858, 24.625], [6.588, 3.106, 24.257], [6.514, 8.463, 20.063], [9.251, 4.857, 23.154], [2.526, 3.217, 20.573], [2.022, 5.066, 16.722], [7.678, 10.15, 20.61], [0.188, 1.356, 24.683], [9.156, 5.262, 21.077], [8.849, 10.056, 18.917], [5.442, 1.356, 24.688], [3.788, 5.38, 15.979], [6.176, 6.459, 15.44], [1.334, 10.106, 24.263], [0.187, 4.858, 24.684], [2.588, 6.61, 22.681], [3.931, 3.162, 19.001], [10.366, 4.857, 19.616], [6.459, 5.154, 20.751], [4.955, 1.334, 18.909], [10.364, 10.106, 22.871], [6.433, 3.312, 18.355], [6.237, 0.955, 20.236], [5.112, 10.106, 22.875], [6.588, 6.605, 24.256], [2.629, 1.36, 24.639], [5.441, 8.355, 24.688], [5.183, 8.166, 18.537], [9.251, 1.357, 23.155], [3.394, 1.313, 20.808], [2.586, 3.111, 22.679], [7.839, 6.61, 22.67], [7.743, 6.644, 20.478], [1.568, 5.554, 18.554], [2.629, 8.359, 24.636], [4.001, 8.356, 23.165], [1.336, 8.046, 20.322], [10.228, 8.6, 19.261], [5.441, 4.856, 24.688], [7.88, 8.358, 24.624], [9.076, 1.163, 20.949], [2.593, 9.896, 20.531], [9.88, 1.416, 19.11], [0.187, 8.355, 24.684], [5.112, 3.106, 22.875], [5.349, 9.939, 15.243], [6.588, 10.105, 24.257], [9.252, 8.356, 23.154], [1.328, 4.95, 20.987], [8.848, 3.499, 19.196], [0.517, 1.033, 17.363], [5.113, 6.606, 22.873], [3.999, 4.856, 23.166], [2.586, 10.112, 22.68], [3.846, 4.805, 20.958], [2.383, 0.98, 15.637], [8.968, 0.411, 13.755], [0.832, 10.432, 19.73], [0.909, 6.381, 15.835], [0.366, 7.855, 16.014], [8.994, 8.389, 20.992], [6.495, 6.406, 18.473], [4.01, 9.95, 18.924], [6.64, 8.824, 17.14], [4.126, 7.893, 16.514], [0.625, 8.28, 17.48], [1.186, 8.766, 15.118], [1.445, 3.182, 16.415], [1.923, 1.561, 13.47], [7.765, 10.495, 15.562], [8.21, 4.476, 16.979], [8.44, 1.934, 17.528], [8.087, 9.715, 12.374], [1.076, 1.68, 16.14], [9.368, 7.768, 15.775], [7.774, 6.618, 16.708], [7.94, 3.312, 17.922], [6.471, 10.138, 16.243], [3.317, 9.434, 15.065]]}, "structure_after_r2SCAN": {"cell_angstrom": [10.5, 10.5, 30.0], "elements": "O O O O O O Si O Si Si Si O O O O O Si Si Si O O O O O O Si Si Si O O O Si O O O O Si O O O O Si O O O O Si Si O O Si Si O O Si O O O O O Si Si Si Si O O O Si O O O Si O O Hf O O Hf O Hf O O O Hf O Hf O O O O Hf O Hf Hf Hf Hf O O O O O O Hf O O O Hf O Hf O O O O Hf O O Hf Hf O O O Hf O O Hf O Hf O O O Hf Hf O O O Hf Hf O O O O Hf O O O Lu O O P O O O O O O O O Lu O O O O P O Lu P P Lu", "tags": "101110011011010001010010011000100001011110010000100011110011111001010101211122122221221112212111211211222111121122221212211221122111221221112221111111111111111111111111", "positions_angstrom": [[7.808, 2.47, 10.131], [5.072, 6.774, 6.61], [6.053, 5.712, 9.716], [7.898, 4.47, 11.755], [0.546, 8.142, 12.06], [7.881, 7.636, 6.272], [1.552, 8.604, 6.615], [6.509, 8.146, 10.941], [4.452, 5.496, 9.815], [4.148, 9.952, 6.448], [7.045, 9.662, 11.187], [3.988, 6.705, 10.854], [2.979, 3.093, 6.517], [3.309, 3.139, 12.764], [3.766, 5.393, 8.34], [9.77, 1.144, 8.704], [4.413, 2.364, 6.748], [4.824, 6.945, 15.233], [8.202, 1.289, 9.108], [4.176, 4.081, 10.516], [1.189, 4.68, 8.099], [5.832, 3.13, 6.44], [2.84, 9.171, 11.433], [2.469, 7.542, 7.48], [9.342, 5.638, 5.551], [0.909, 6.613, 11.718], [4.011, 10.317, 11.659], [9.357, 4.074, 5.998], [6.7, 7.83, 8.464], [0.802, 9.751, 7.478], [1.107, 6.498, 10.094], [0.252, 5.694, 8.96], [4.373, 0.968, 5.9], [9.897, 6.681, 7.959], [2.63, 5.498, 6.016], [8.412, 6.657, 10.329], [3.447, 0.871, 8.902], [8.408, 2.064, 12.699], [0.669, 9.786, 9.996], [5.925, 2.853, 12.081], [10.135, 5.727, 12.167], [7.42, 2.819, 6.72], [1.883, 1.278, 8.718], [4.784, 5.213, 12.807], [0.444, 3.66, 5.91], [4.423, 2.023, 8.337], [1.805, 4.212, 6.642], [0.62, 0.262, 8.718], [5.592, 10.248, 11.659], [3.784, 10.035, 8.04], [9.432, 7.019, 6.419], [6.34, 7.835, 6.886], [3.572, 0.294, 13.146], [9.83, 4.657, 9.82], [6.929, 7.063, 9.853], [2.205, 6.159, 12.59], [8.34, 2.939, 5.312], [7.462, 1.465, 7.654], [4.154, 7.489, 13.764], [3.633, 0.879, 10.504], [4.585, 3.752, 12.061], [9.018, 5.337, 11.044], [3.802, 6.457, 12.467], [3.541, 6.37, 7.065], [8.438, 3.956, 7.396], [7.605, 10.422, 9.828], [2.795, 9.296, 5.742], [7.51, 2.895, 11.688], [5.598, 9.187, 6.322], [0.717, 0.221, 12.403], [0.24, 7.899, 5.876], [1.205, 9.48, 11.473], [8.105, 3.363, 22.314], [1.051, 3.142, 19.242], [2.858, 6.776, 20.201], [4.284, 6.758, 18.718], [8.104, 10.364, 22.315], [4.266, 1.61, 22.812], [9.504, 6.939, 18.577], [1.601, 6.858, 23.907], [8.148, 1.612, 24.272], [10.633, 6.86, 22.513], [10.632, 3.36, 22.515], [5.54, 5.106, 18.995], [2.895, 5.109, 24.283], [1.601, 3.358, 23.907], [4.023, 8.534, 20.664], [6.168, 0.944, 17.001], [0.35, 1.894, 14.674], [8.148, 5.111, 24.27], [6.855, 3.358, 23.901], [6.762, 8.698, 19.807], [9.518, 5.11, 22.799], [2.775, 3.471, 20.225], [2.24, 5.314, 16.405], [7.922, 10.393, 20.267], [0.455, 1.609, 24.327], [9.416, 5.516, 20.728], [9.081, 10.322, 18.581], [5.709, 1.608, 24.332], [4.035, 5.6, 15.764], [6.386, 6.732, 15.181], [1.601, 10.358, 23.907], [0.454, 5.11, 24.329], [2.855, 6.862, 22.325], [4.166, 3.413, 18.66], [10.613, 5.116, 19.275], [6.714, 5.394, 20.434], [5.177, 1.585, 18.601], [10.631, 10.359, 22.516], [6.693, 3.571, 18.022], [6.463, 1.183, 19.916], [5.379, 10.359, 22.52], [6.855, 6.858, 23.9], [2.896, 1.612, 24.284], [5.708, 8.608, 24.332], [5.382, 8.407, 18.318], [9.518, 1.609, 22.8], [3.65, 1.563, 20.462], [2.853, 3.364, 22.324], [8.106, 6.863, 22.314], [7.986, 6.89, 20.128], [1.818, 5.835, 18.226], [2.896, 8.611, 24.281], [4.268, 8.609, 22.81], [1.603, 8.309, 19.965], [10.478, 8.877, 18.933], [5.708, 5.109, 24.332], [8.147, 8.61, 24.269], [9.31, 1.423, 20.618], [2.827, 10.149, 20.184], [10.098, 1.694, 18.788], [0.454, 8.608, 24.329], [5.379, 3.359, 22.52], [5.599, 10.146, 15.004], [6.855, 10.358, 23.902], [9.519, 8.609, 22.799], [1.576, 5.201, 20.65], [9.103, 3.767, 18.833], [0.762, 1.252, 17.107], [5.38, 6.858, 22.518], [4.266, 5.108, 22.811], [2.853, 10.365, 22.325], [4.098, 5.05, 20.621], [2.597, 1.265, 15.409], [9.184, 0.416, 13.582], [1.056, 10.693, 19.432], [1.145, 6.646, 15.518], [0.6, 8.116, 15.688], [9.263, 8.641, 20.646], [6.743, 6.661, 18.189], [4.211, 10.209, 18.566], [6.853, 9.049, 16.933], [4.342, 8.116, 16.309], [0.857, 8.544, 17.151], [1.418, 9.036, 14.805], [1.6, 3.446, 16.178], [2.009, 1.703, 13.206], [8.026, 10.656, 15.392], [8.44, 4.755, 16.631], [8.688, 2.208, 17.162], [8.139, 9.703, 12.331], [1.283, 1.943, 15.894], [9.608, 8.052, 15.423], [8.007, 6.906, 16.412], [8.188, 3.582, 17.56], [6.702, 10.345, 16.018], [3.523, 9.714, 14.97]]}, "run_times": ["melt and quench of 2 cells with the learned potential PET-MAD, 64 runs (168 atoms): 2,691 to 5,800 s each on 4 vCPUs (AMD EPYC, Intel Xeon).", "r²SCAN relaxation, 128 runs (168 atoms): 142 to 1,393 s each on 16 vCPUs (AMD EPYC, Intel Xeon).", "HSE06 single point, 4 runs (168 atoms): 432 to 876 s each on 16 vCPUs (AMD EPYC, Intel Xeon)."]}